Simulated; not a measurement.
{"formula": "SrZrGe2O7", "space_group": "C2", "property": "dielectric response", "method": {"name": "r²SCAN perturbation theory, at 0 K", "program": "dft", "known_error": "In our tests against measurements, in r²SCAN, electronic permittivities under 5, in transition metals' compounds, were typically 10% off (4 crystals), and static ones under 20 were 4% off (85, mostly measured at room temperature)."}, "notes": ["The indices and the reflectance, at normal incidence, hold well below the gap and above the vibrations, and the polarisability is by Clausius and Mossotti's relation. A single permittivity is a mean over directions, and the single index and the reflectance follow from the mean electronic permittivity. The principal indices are listed lowest first, and the birefringence is their spread.", "Tensors have x along a and y in the plane of a and b, and a Born tensor is that of the atom at its site's listed position, with a row for each direction of the field. An element's sites are numbered in the structure's order.", "The listed frequencies are harmonic, at Γ and transverse, with each degenerate set given once. Stability away from Γ wasn't calculated.", "The static permittivity is for a cell that keeps its shape, so it leaves out any part from a piezoelectric strain.", "The remaining notes are on the crystal's structure and ground state.", "The gap in r²SCAN is typically 20 to 30% too narrow, by our tests."], "values": {"static_permittivity": 12.7, "electronic_permittivity": 3.43, "ionic_permittivity": 9.29, "refractive_index": 1.85, "principal_refractive_indices": [1.832, 1.848, 1.875], "birefringence": 0.044, "reflectance_below_the_gap": 0.089, "electronic_polarisability_Å3_per_formula_unit": 16.4, "static_permittivity_tensor": [[14.9, 0, -3.1], [0, 9.49, 0], [-3.1, 0, 13.7]], "electronic_permittivity_tensor": [[3.49, 0, 0.06], [0, 3.41, 0], [0.06, 0, 3.38]], "born_charges_e": [{"site": "Sr", "mean": 2.51, "tensor": [[2.67, 0, 0.26], [0, 2.62, 0], [0.21, 0, 2.23]]}, {"site": "Zr", "mean": 5.35, "tensor": [[5.61, 0, 0.08], [0, 5.25, 0], [0.22, 0, 5.19]]}, {"site": "Ge", "mean": 3.63, "tensor": [[3.71, -0.38, 0], [-0.38, 3.45, -0.38], [-0.04, -0.15, 3.72]]}, {"site": "O1", "mean": -1.99, "tensor": [[-3.08, 0, 0.42], [0, -1.4, 0], [0.52, 0, -1.49]]}, {"site": "O2", "mean": -2.15, "tensor": [[-1.73, -0.29, -0.74], [-0.25, -2.11, -0.39], [-0.76, -0.48, -2.6]]}, {"site": "O3", "mean": -2.2, "tensor": [[-1.77, 0.64, -0.38], [0.74, -2.79, 1.15], [-0.48, 1.03, -2.02]]}, {"site": "O4", "mean": -2.22, "tensor": [[-2.82, -0.42, 0.75], [-0.37, -1.77, 0.61], [0.8, 0.64, -2.06]]}], "infrared_active_frequencies_cm-1": [60, 114, 130, 146, 154, 164, 199, 208, 224, 247, 271, 289, 302, 313, 321, 335, 345, 376, 398, 400, 457, 479, 517, 720, 732, 744, 761, 781, 857, 870], "permittivity_that_each_adds": [2.36, 0.04, 0.08, 0.01, 0.07, 0.26, 0.48, 0.82, 0.18, 1.22, 0.97, 0.24, 0.08, 0.2, 0.12, 0.17, 0.08, 0.09, 0.09, 0.07, 0.31, 0.37, 0.0, 0.36, 0.3, 0.21, 0.1, 0.01, 0.0, 0.0], "other_optical_frequencies_cm-1": [], "highest_polar_longitudinal_frequency_cm-1": 884}, "structure": {"cell": {"a": 7.211, "b": 8.888, "c": 4.859, "beta": 100.09}, "sites": [["Sr", "2a", 0, 0, 0], ["Zr", "2a", 0, 0.5952, 0], ["Ge", "4c", 0.2166, 0.2725, 0.4275], ["O", "2b", 0, 0.1961, 0.5], ["O", "4c", 0.1225, 0.7788, 0.2642], ["O", "4c", 0.1776, 0.4395, 0.2353], ["O", "4c", 0.2182, 0.6301, 0.7848]], "relaxed_in": "r²SCAN", "starting_structure": "a calculated one from the Open Quantum Materials Database"}, "ground_state": {"method": "r²SCAN", "program": "dft", "energy_above_hull_meV_per_atom": 12, "magnetic_order": "none"}, "notes_on_the_results": {"notes": ["Of the 9.29 that the ions add to the mean permittivity, 2.36 comes from the vibration at 60 cm⁻¹ (kinetic energy 73% Sr), 1.22 from that at 247 cm⁻¹ (60% O and 35% Zr) and 0.97 from that at 271 cm⁻¹ (73% O and 23% Ge). The polar vibrations' mean frequency, weighted by what each adds and taken over inverse squares, is 110 cm⁻¹.", "The lowest optical vibration's kinetic energy is 73% Sr, and the highest one's 97% O."]}, "run_times": {"this_property": ["r²SCAN DFPT Γ-point phonons, permittivity and Born charges with their ground state (11 atoms, 64 k-points, further k-points of its own for the field's response): 27 s on 16 vCPUs (AMD EPYC)."]}}